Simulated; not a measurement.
{"formula": "ScMgAu2Zn2", "space_group": "P-3m1", "property": "surface energy and work function", "of": {"face": "(0 0 0 1)", "terminations": ["Mg, with AuZn at 1.50 Å beneath it as cut", "AuZn, with Sc at 1.58 Å beneath it as cut"]}, "method": {"name": "r²SCAN on a slab", "program": "dft", "known_error": "In our r²SCAN tests, work functions were 0.2 eV too low on average and up to 0.7 (37 faces of 16 crystals), and five elements' mean surface energies within 21% of measurement; compounds' are untested."}, "notes": ["The surface stress is rough: in our test on one face of a metal, it went from 0.8 to 1.9 N/m with the mesh and the thickness.", "The cut breaks 17.6 Mg–Au (2.99 Å), 17.6 Mg–Zn (2.95 Å), 11.7 Au–Zn (3.00 Å) and 5.9 Sc–Mg (3.08 Å) bonds per nm², for the two new faces together.", "The slab's two sides differ, so its energy and stress are their means, and any pair of numbers is in the order of the terminations.", "The slab is bare and stoichiometric. A learned potential (PET-OMat) chose its cut and starting positions, from which r²SCAN relaxed it, with its middle held. A reconstruction may have been missed, and no other thickness was tried.", "The values leave out spin–orbit coupling."], "structure": {"cell": {"a": 4.439, "c": 6.154}, "sites": [["Sc", "1a", 0, 0, 0], ["Mg", "1b", 0, 0, 0.5], ["Au", "2d", "1/3", "2/3", 0.2509], ["Zn", "2d", "1/3", "2/3", 0.7387]], "relaxed_in": "r²SCAN", "starting_structure": "a calculated one from the Alexandria database", "slab": {"atoms": 18, "thickness_A": 18.5, "surface_cell": {"a": 4.44, "b": 4.44, "gamma": 120.0}}}, "values": {"mean_surface_energy_J_per_m2": 0.96, "work_function_eV": [2.94, 4.43], "mean_tensile_surface_stress_averaged_over_directions_N_per_m": 0.5, "outer_atoms_move_out_from_slab_middle_A": [{"Mg": -0.21}, {"Au": -0.22, "Zn": 0.03}]}, "ground_state": {"method": "r²SCAN", "program": "dft", "energy_above_hull_meV_per_atom": 5, "magnetic_order": "none"}, "notes_on_the_results": {"notes": ["Another cut of this face gives 1.0 J/m²."]}, "run_times": {"this_property": ["The learned potential PET-OMat, first guess at the structure, which DFT may not use (6 atoms): 9 s on 4 vCPUs (AMD EPYC).", "The learned potential PET-OMat, screening and relaxations of candidate slabs, 3 runs (at most 112 atoms): from 50 s (1 face) to 4.3 min (13 faces) on 16 vCPUs, summing to 5.9 min.", "r²SCAN relaxation in a fixed cell, 7 runs (cell with vacuum): from 20 s (18 atoms, 81 k-points, 4 steps) to 99 s (60 atoms, 27 k-points, 5 steps) on 16 vCPUs (AMD EPYC), summing to 7.0 min.", "r²SCAN single point, 10 runs: from 15 s (18 atoms, 169 k-points, cell with vacuum) to 90 s (60 atoms, 52 k-points, cell with vacuum) on 16 vCPUs (AMD EPYC), summing to 8.2 min.", "r²SCAN single point, 3 runs (6 atoms): from 32 s (1,859 k-points) to 2.2 min (2,080 k-points) on 4 vCPUs (Intel Xeon), summing to 4.9 min.", "Together these used 6.0 vCPU-hours.", "These runs were for 7 cuts of its faces together."]}}